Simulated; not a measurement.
{"material": "amorphous SiO₂/largely crystalline HfO₂ with an oxide layer of 50% Ca and 50% Ce, at 10.9×10¹⁴ cations/cm²", "family": "thinner and thicker dipole layers between amorphous silica and largely crystalline hafnia", "design": {"dopant": "Ca", "codopant": "Ce", "share": 50, "cations": 12}, "added_cations_1e14_per_cm2": {"Ca": 5.44, "Ce": 5.44}, "method": "Learned potentials made this structure. NEP89 quenched the two films, and PET-MAD relaxed them, and then, with every mass set to 25 u, melted the middle of the stack at 5000 K, held it at 3200 K for 4.5 ps, cooled it to 1400 K in 9 ps and then to 100 K, and relaxed it. r²SCAN at 500 eV (PAW, Γ point, dipole correction) then relaxed it for up to 12 steps, towards 0.12 eV/Å. Atoms tagged 0 stayed where the potentials put them, and those tagged 2 moved as one body. The undoped stacks' and crystalline oxides' values were calculated beforehand in the DFT code, with the same PAW files. A threshold shift is the vacuum step of a blank, which is the same stack with a layer of HfO₂, less this stack's. The blank's layer has as many cations as this one. What HSE06 adds to the blank is taken from a blank with eight. No cell was tested for whether bonds still join the silica to the hafnia.", "check_against_measurements": "At this dose the method failed its check. With La, Al and Y, mean shifts from the blank were 0.37 V off, where predicting no shift gives 0.29, though the three came out in the measured order. From the stack with no layer, which wasn't the check's zero, they were 0.20 V off. The measured values were interpolated or scaled from other doses, and the other elements and quantities are unchecked at this one. No measured shift was compared for Ca. No measured shift was compared for Ce.", "limits": "There is no silicon channel, gate metal or fixed charge, and the layer was put at the interface by hand. The potentials have no explicit long-range electrostatics. PET-MAD's energies favour large dipoles more than r²SCAN's do, so it probably exaggerates differences between layers. The slab's free faces can set its gap. The melt's height is fixed by an assumed volume for each oxide, which the added thickness mostly repeats.", "note": "This is one small glass. Its step scatters from glass to glass by 0.6 to 1.2 V, depending on the layer, so only the mean of many is a prediction. A state's shares are as the DFT code divides it among the atoms, and another division would give other shares.", "zero_of_the_shifts": "The blank only adds HfO₂ to HfO₂, which should shift nothing, yet its vacuum step lies 0.41 ± 0.05 V from that of the stack with no layer, for an unknown cause. So the zero of these shifts is unsure by about that much, and those from the blank were mostly more negative than the measured ones.", "threshold_shift_of_all_cells_V": {"mean": -0.842, "standard_error": 0.06, "cells": 122, "mean_from_the_stack_with_no_layer": -0.416}, "r2SCAN": {"vacuum_step_hafnia_less_silica_eV": -0.802, "slab_gap_eV": 1.393, "highest_filled_state_shares": {"O": 0.95, "Si": 0.0, "Hf": 0.04, "Ca": 0.0, "Ce": 0.01}, "lowest_empty_state_shares": {"O": 0.04, "Si": 0.0, "Hf": 0.0, "Ca": 0.0, "Ce": 0.96}, "threshold_shift_V": -0.942, "largest_force_left_eV_per_angstrom": 0.841, "dopants": {"Ca": {"effective_coordination_number": 5.5, "oxygen_bond_angstrom": 2.341, "share_of_its_oxygens_on_Si": 0.35, "share_of_its_oxygens_on_Hf": 0.65}, "Ce": {"effective_coordination_number": 5.18, "oxygen_bond_angstrom": 2.249, "share_of_its_oxygens_on_Si": 0.5, "share_of_its_oxygens_on_Hf": 0.4}}, "Si_O_Si_bridges": 39, "oxygens_on_one_Si": 18, "O_O_bonds": 0}, "structure_from_the_learned_potentials": {"cell_angstrom": [10.5, 10.5, 30.0], "elements": "O O O O Si O O Si Si Si O O Si O O O O Si Si O O O O O Si Si O Si O O O O O Si Si Si O Si Si Si Si O O O O O O Si O O O O O O O O O O Si Si Si O O Si O O Si O O O Si O O O O O Hf O O Hf O O O O Hf O O O O O O O Hf O Hf O Hf O O Hf O O Hf Hf Hf Hf O Hf Hf O O Hf O O Hf O O O O O O Hf Hf O Hf O O O O O Hf Hf Hf O O Hf O Hf O O Hf O O O O Ca Ca O O O O O Ca O O O Ce O Ce O Ca O O O Ce Ce O O Ce Ce O Ca Ca O", "tags": "101101000001100010010001011001010111111110001101100101011110111010010001211112222122122111112211122211121112211212122121211121121212222212211222111111111111111111111111111111", "positions_angstrom": [[2.139, 8.976, 9.77], [8.428, 9.501, 7.385], [1.172, 2.536, 9.623], [1.527, 8.856, 12.195], [6.46, 1.243, 5.909], [4.051, 5.328, 12.689], [7.334, 5.438, 5.626], [0.918, 10.482, 6.423], [5.293, 10.36, 8.154], [8.407, 6.592, 6.084], [3.147, 2.494, 5.992], [8.971, 3.138, 16.472], [4.015, 6.722, 15.738], [2.041, 4.934, 5.962], [6.105, 4.55, 7.876], [6.341, 0.931, 7.501], [5.34, 10.379, 9.776], [0.314, 2.493, 8.236], [7.405, 8.448, 8.081], [1.602, 1.202, 11.933], [0.814, 1.424, 7.146], [8.409, 8.034, 5.254], [5.873, 8.886, 7.692], [4.825, 5.405, 10.01], [0.693, 5.272, 6.83], [6.528, 10.476, 10.918], [6.658, 2.712, 14.727], [3.574, 0.929, 6.037], [9.287, 2.164, 8.629], [5.199, 2.856, 9.843], [3.861, 0.274, 7.513], [4.963, 9.634, 15.086], [2.281, 0.068, 5.525], [0.657, 9.25, 9.17], [3.359, 9.356, 14.981], [2.27, 7.983, 11.043], [4.692, 2.901, 12.59], [0.405, 6.441, 9.494], [9.206, 1.112, 9.902], [0.057, 3.094, 16.144], [1.566, 10.358, 12.861], [7.872, 6.982, 7.576], [10.147, 10.115, 5.475], [5.003, 0.852, 5.239], [6.512, 9.522, 12.175], [10.237, 7.941, 9.434], [0.218, 3.897, 7.495], [5.788, 2.88, 11.377], [0.374, 10.423, 13.925], [9.927, 5.966, 6.059], [1.153, 6.205, 8.058], [6.134, 6.611, 12.021], [7.592, 0.254, 5.249], [2.312, 9.809, 16.11], [3.555, 4.084, 8.003], [6.383, 1.421, 11.702], [3.804, 7.584, 11.291], [6.841, 4.076, 11.655], [0.716, 2.449, 11.227], [6.264, 4.364, 6.244], [4.633, 6.195, 11.474], [10.409, 0.027, 9.75], [9.671, 5.436, 9.711], [4.898, 4.13, 8.916], [9.64, 1.959, 11.215], [6.743, 2.852, 5.794], [3.355, 4.049, 6.377], [1.48, 6.58, 10.725], [0.94, 9.397, 7.627], [4.732, 4.597, 5.689], [8.635, 9.6, 5.776], [7.401, 8.148, 9.679], [4.615, 9.538, 22.946], [8.48, 0.804, 21.115], [5.336, 3.078, 18.091], [5.962, 4.104, 20.768], [9.623, 7.912, 19.286], [7.384, 0.792, 24.705], [2.086, 9.537, 22.739], [0.844, 2.539, 24.328], [7.384, 7.794, 24.717], [8.036, 2.529, 18.783], [7.384, 4.287, 24.711], [4.94, 4.293, 24.754], [4.45, 7.759, 19.214], [4.94, 7.787, 24.756], [4.619, 2.541, 22.94], [0.596, 1.538, 16.36], [6.18, 0.908, 16.714], [8.439, 4.396, 21.002], [3.241, 4.241, 21.13], [3.179, 7.756, 14.744], [6.089, 2.539, 24.334], [9.862, 9.538, 22.948], [7.724, 6.239, 16.545], [3.235, 7.762, 21.037], [7.004, 2.777, 16.901], [4.942, 0.791, 24.756], [7.335, 6.047, 22.756], [6.087, 9.538, 24.337], [7.327, 8.131, 16.063], [3.181, 9.397, 19.027], [7.28, 2.49, 20.659], [0.839, 6.039, 24.33], [1.945, 2.447, 20.616], [2.057, 9.657, 20.602], [3.242, 0.797, 21.151], [3.501, 7.789, 23.225], [6.083, 6.04, 24.337], [0.684, 3.986, 20.38], [3.097, 5.893, 18.994], [8.748, 7.791, 23.239], [8.179, 6.4, 18.705], [7.334, 9.54, 22.752], [7.09, 6.053, 20.57], [4.618, 6.041, 22.937], [10.196, 4.293, 24.759], [5.838, 9.303, 18.69], [2.137, 7.792, 24.703], [0.899, 0.786, 20.033], [9.864, 6.042, 22.944], [4.493, 4.316, 19.452], [7.012, 9.64, 20.588], [6.021, 0.903, 20.4], [3.504, 4.29, 23.222], [0.148, 8.719, 17.65], [5.628, 5.991, 19.116], [2.09, 2.542, 22.739], [8.332, 9.554, 18.971], [2.137, 4.286, 24.696], [0.275, 10.018, 15.86], [3.506, 0.789, 23.223], [8.752, 4.291, 23.237], [10.197, 0.79, 24.757], [9.866, 2.543, 22.945], [0.842, 9.537, 24.329], [0.311, 6.312, 18.805], [8.754, 0.79, 23.234], [2.137, 0.787, 24.693], [8.475, 7.729, 21.033], [7.163, 9.736, 17.168], [2.088, 6.046, 22.744], [10.195, 7.787, 24.761], [7.339, 2.545, 22.75], [3.026, 5.432, 15.858], [2.938, 3.326, 16.839], [6.508, 8.114, 13.807], [0.961, 3.8, 12.002], [8.903, 0.002, 16.541], [6.564, 4.676, 16.443], [0.395, 7.758, 15.093], [0.835, 3.926, 17.319], [9.61, 4.376, 18.782], [7.904, 5.87, 14.426], [5.944, 7.873, 20.764], [9.647, 5.9, 16.35], [10.035, 5.833, 13.91], [0.608, 8.216, 20.556], [7.849, 6.212, 10.54], [0.469, 3.844, 14.738], [4.495, 0.797, 18.744], [9.147, 6.541, 12.204], [4.175, 7.473, 17.148], [7.858, 0.283, 10.02], [5.211, 1.216, 14.157], [1.67, 5.968, 20.569], [3.069, 2.702, 19.014], [3.042, 10.3, 13.628], [6.084, 4.675, 13.881], [1.155, 6.821, 16.81], [5.407, 6.469, 14.97], [9.685, 0.912, 18.628], [2.612, 3.695, 13.42], [3.795, 2.339, 15.012]]}, "structure_after_r2SCAN": {"cell_angstrom": [10.5, 10.5, 30.0], "elements": "O O O O Si O O Si Si Si O O Si O O O O Si Si O O O O O Si Si O Si O O O O O Si Si Si O Si Si Si Si O O O O O O Si O O O O O O O O O O Si Si Si O O Si O O Si O O O Si O O O O O Hf O O Hf O O O O Hf O O O O O O O Hf O Hf O Hf O O Hf O O Hf Hf Hf Hf O Hf Hf O O Hf O O Hf O O O O O O Hf Hf O Hf O O O O O Hf Hf Hf O O Hf O Hf O O Hf O O O O Ca Ca O O O O O Ca O O O Ce O Ce O Ca O O O Ce Ce O O Ce Ce O Ca Ca O", "tags": "101101000001100010010001011001010111111110001101100101011110111010010001211112222122122111112211122211121112211212122121211121121212222212211222111111111111111111111111111111", "positions_angstrom": [[2.128, 8.904, 9.742], [8.428, 9.501, 7.385], [1.205, 2.475, 9.603], [1.481, 8.834, 12.147], [6.46, 1.243, 5.909], [4.137, 5.309, 12.651], [7.334, 5.438, 5.626], [0.918, 10.482, 6.423], [5.293, 10.36, 8.154], [8.407, 6.592, 6.084], [3.147, 2.494, 5.992], [9.222, 3.131, 16.406], [4.27, 6.639, 15.523], [2.041, 4.934, 5.962], [6.105, 4.55, 7.876], [6.341, 0.931, 7.501], [5.34, 10.398, 9.776], [0.314, 2.493, 8.236], [7.405, 8.448, 8.081], [1.607, 1.162, 11.957], [0.814, 1.424, 7.146], [8.409, 8.034, 5.254], [5.873, 8.886, 7.692], [4.797, 5.395, 9.986], [0.693, 5.272, 6.83], [6.554, 10.488, 10.876], [6.818, 2.619, 14.545], [3.574, 0.929, 6.037], [9.287, 2.164, 8.629], [5.216, 2.83, 9.783], [3.861, 0.274, 7.513], [5.14, 9.57, 14.935], [2.281, 0.068, 5.525], [0.647, 9.208, 9.16], [3.554, 9.238, 14.821], [2.255, 7.944, 11.037], [4.774, 2.853, 12.482], [0.409, 6.404, 9.495], [9.225, 1.084, 9.883], [0.278, 3.066, 16.031], [1.632, 10.292, 12.855], [7.872, 6.982, 7.576], [10.147, 10.115, 5.475], [5.003, 0.852, 5.239], [6.422, 9.657, 12.228], [10.221, 7.897, 9.414], [0.218, 3.897, 7.495], [5.865, 2.892, 11.281], [0.497, 10.319, 14.003], [9.927, 5.966, 6.059], [1.153, 6.205, 8.058], [6.157, 6.635, 11.898], [7.592, 0.254, 5.249], [2.497, 9.676, 15.945], [3.555, 4.084, 8.003], [6.548, 1.477, 11.587], [3.79, 7.568, 11.275], [6.898, 4.098, 11.549], [0.754, 2.379, 11.194], [6.264, 4.364, 6.244], [4.657, 6.207, 11.438], [10.428, -0.001, 9.754], [9.737, 5.346, 9.739], [4.898, 4.13, 8.916], [9.668, 1.937, 11.202], [6.743, 2.852, 5.794], [3.355, 4.049, 6.377], [1.467, 6.537, 10.738], [0.94, 9.397, 7.627], [4.732, 4.597, 5.689], [8.635, 9.6, 5.776], [7.378, 8.198, 9.673], [4.782, 9.449, 22.675], [8.634, 0.737, 20.834], [5.477, 2.978, 17.815], [6.071, 4.028, 20.543], [9.794, 7.794, 18.916], [7.55, 0.702, 24.435], [2.252, 9.447, 22.469], [1.01, 2.449, 24.058], [7.55, 7.705, 24.447], [8.114, 2.498, 18.595], [7.55, 4.198, 24.441], [5.107, 4.203, 24.484], [4.603, 7.673, 18.965], [5.107, 7.697, 24.486], [4.786, 2.451, 22.67], [0.957, 1.611, 16.457], [6.376, 0.811, 16.496], [8.575, 4.33, 20.728], [3.378, 4.148, 20.853], [3.41, 7.645, 14.531], [6.255, 2.45, 24.064], [10.029, 9.448, 22.678], [7.853, 6.183, 16.246], [3.38, 7.663, 20.757], [7.194, 2.678, 16.696], [5.108, 0.702, 24.486], [7.501, 5.958, 22.486], [6.254, 9.449, 24.067], [7.737, 8.142, 15.784], [3.373, 9.325, 18.768], [7.314, 2.406, 20.438], [1.005, 5.95, 24.06], [2.129, 2.344, 20.364], [2.244, 9.56, 20.343], [3.421, 0.705, 20.886], [3.667, 7.699, 22.955], [6.25, 5.95, 24.067], [0.826, 3.83, 20.062], [3.239, 5.766, 18.734], [8.914, 7.701, 22.968], [8.313, 6.32, 18.376], [7.5, 9.451, 22.482], [7.256, 5.977, 20.317], [4.784, 5.951, 22.667], [10.362, 4.203, 24.488], [6.041, 9.158, 18.395], [2.304, 7.703, 24.433], [1.106, 0.68, 19.768], [10.03, 5.953, 22.674], [4.644, 4.234, 19.186], [7.175, 9.503, 20.343], [6.169, 0.76, 20.138], [3.67, 4.201, 22.952], [0.237, 8.468, 17.128], [5.782, 5.906, 18.871], [2.257, 2.452, 22.469], [8.512, 9.434, 18.742], [2.304, 4.196, 24.426], [0.523, 10.208, 15.961], [3.672, 0.7, 22.952], [8.918, 4.202, 22.967], [10.363, 0.701, 24.487], [10.033, 2.453, 22.674], [1.009, 9.447, 24.059], [0.464, 6.18, 18.518], [8.92, 0.701, 22.964], [2.303, 0.697, 24.423], [8.657, 7.608, 20.725], [7.403, 9.675, 16.943], [2.254, 5.956, 22.473], [10.361, 7.698, 24.491], [7.506, 2.455, 22.48], [3.501, 5.202, 15.522], [3.196, 3.164, 16.611], [7.029, 7.964, 13.514], [1.031, 3.773, 11.909], [9.126, 0.166, 16.558], [6.733, 4.578, 16.256], [1.038, 6.458, 14.234], [1.121, 4.108, 16.985], [9.697, 4.299, 18.587], [7.994, 5.628, 14.166], [6.093, 7.783, 20.535], [9.779, 5.83, 16.011], [10.131, 5.299, 13.41], [0.764, 8.172, 20.162], [7.837, 6.193, 10.408], [0.643, 3.484, 14.507], [4.678, 0.676, 18.45], [8.954, 6.631, 12.042], [4.214, 7.353, 16.948], [7.899, 0.219, 9.987], [5.427, 1.028, 13.893], [1.811, 5.86, 20.293], [3.241, 2.597, 18.76], [3.162, 10.174, 13.48], [6.151, 4.587, 13.818], [1.308, 6.422, 16.446], [5.772, 6.551, 14.93], [9.688, 0.887, 18.774], [2.775, 3.656, 13.362], [3.94, 2.119, 14.816]]}, "run_times": ["melt and quench of 2 cells with the learned potential PET-MAD, 64 runs (174 atoms): 2,897 to 6,172 s each on 4 vCPUs (AMD EPYC, Intel Xeon).", "r²SCAN relaxation, 128 runs (174 atoms): 492 to 6,508 s each on 16 vCPUs (AMD EPYC, Intel Xeon).", "HSE06 single point, 3 runs (174 atoms): 1,021 to 1,399 s each on 16 vCPUs (Intel Xeon)."]}